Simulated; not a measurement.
{"formula": "Ge4SeS3", "space_group": "P-1", "property": "a dopant's or impurity's charge states, levels and formation energy", "of": {"defect": "Ni on Ge's site", "site": ["Ge", "2i", 0.3783, 0.2491, 0.8775]}, "series": ["Guests on Ge's site in Ge4SeS3 (P-1)", "Ni on Ge's site in different crystals"], "results": {"r²SCAN+rVV10": {"method": {"name": "r²SCAN+rVV10 supercell at one k-point, searched from several starting structures in PBEsol, corrected for its size, and set against HSE06's band edges, with the energies of the states that are stable or nearly so from a larger supercell of 144 atoms at four k-points", "program": "VASP 6.6.1 for the supercells and the alignment of the band edges, and our DFT code for the host's permittivities, gap in HSE06 and competing phases, with our own scripts for the search, the relaxations and the size correction", "known_error": "As it's run here, against 45 measured levels of 3d metals on a site (19 in Si or Ge), this method was 0.21 eV off on average, or 17% of the gap (101% at worst), and mostly too high, where guessing mid-gap is 24% off. Any that it didn't find in the gap (8) count as at its edge. That missed our pass mark, since it often mistook the change from one guest to another. As it's run here, 30 levels of 3d metals were 0.19 eV from measured ones on average, or 22% of their mean depth, and mostly too high. Any that it didn't find in the gap (1) count as at its edge. The tests of the method as it's run here weren't blind: the calculation, and our rules for which values count, were refined after results on those cases had been seen, though nothing was fitted to them. With earlier builds and no larger supercell, a blind test passed our mark on 28 levels of Ti to Cu, nearly all in tetrahedral semiconductors, whose depths were 0.18 eV from measured ones on average (21% of the mean depth), though both in gaps of over 3.5 eV were 0.8 eV too high. Formation energies were checked only for 8 interstitial 3d metals in Si, and were 0.43 eV (16%) from measured ones on average, and mostly too low.", "formation_energies": "They are VASP's, all raised by 0.02 eV, which is our DFT code's difference from it on single points at a charge of −1, each with its own elements. That is because VASP's PAW files here are lighter."}, "values": {"host_band_gap_in_HSE06_eV": 1.62, "stable_charges": [0, -1, -2], "transition_levels": [{"charges": "0/-1", "above_valence_band_eV": 0.57, "below_conduction_band_eV": 1.05}, {"charges": "-1/-2", "above_valence_band_eV": 1.25, "below_conduction_band_eV": 0.37}], "formation_energy_with_fermi_level_at_valence_band_top_eV": {"0": 1.27, "-1": 1.84, "-2": 3.09}, "formation_energy_with_fermi_level_in_mid_gap_eV": 1.03, "growth_for_these_energies": {"favours_the_defect": "most", "chemical_potentials_from_elements_at_0_K_eV": {"Ni": -0.74, "Ge": 0.0}, "in_equilibrium_with": ["the phases into which the crystal would decompose, in its place", "elemental Ge", "solid GeS₂ from the Materials Project", "solid NiGeS from our own calculations"]}, "unpaired_electrons": {"0": 2, "-1": 1, "-2": 0}}, "bader_charges": {"method": "Bader's partition of r²SCAN+rVV10's density in our DFT code, on VASP's structures and spins, in units of e. They are usually much smaller than formal charges.", "by_the_cell's_charge": {"0": {"guest": 0.75, "atom_that_it_replaces": 0.86, "nearest_neighbours": [{"element": "S", "count": 3, "mean_charge": -0.84, "in_the_perfect_crystal": -0.86}]}, "−1": {"guest": 0.5, "atom_that_it_replaces": 0.86, "nearest_neighbours": [{"element": "S", "count": 3, "mean_charge": -0.88, "in_the_perfect_crystal": -0.86}]}, "−2": {"guest": 0.26, "atom_that_it_replaces": 0.86, "nearest_neighbours": [{"element": "Ge", "count": 2, "mean_charge": 0.69, "in_the_perfect_crystal": 0.8}, {"element": "S", "count": 3, "mean_charge": -0.88, "in_the_perfect_crystal": -0.86}]}}}, "second_code": {"method": "Our DFT code repeated the stable states in r²SCAN+rVV10 as single points on VASP's structures and spins, with its own PAW files and its own energies of the elements. It then searched each for a lower electronic state, with the spin free and the atoms held. The structures, the band edges, any change in a larger supercell and any hydrogen-like estimate are taken from the first calculation, so those aren't checked.", "levels_above_valence_band": {"(0/−1)": {"VASP_eV": 0.57, "dft_eV": 0.6, "difference_as_percent_of_the_gap": 2.1}, "(−1/−2)": {"VASP_eV": 1.25, "dft_eV": 1.3, "difference_as_percent_of_the_gap": 3.0}}, "formation_energy_from_the_elements_in_mid_gap": {"VASP_eV": 0.28, "dft_eV": 0.3, "difference_as_percent": 6.5}, "search_by_charge": {"0": "It found no state more than 0.05 eV lower.", "−1": "It found no state more than 0.05 eV lower.", "−2": "It found no state more than 0.05 eV lower."}}, "g0w0": {"method": "Our DFT code ran G₀W₀ from r²SCAN, without spin–orbit coupling, on the host's own cell, with a k-mesh of 3×3×2, and on the defect's closed shells, with the supercell's 64 sites and one k-point. A closed shell's quasiparticle gives the level with the atoms held, and our own code corrects that for the cell's size, taking its charge as a point. VASP's energy of the relaxation that follows is added where an electron leaves, and subtracted where one arrives. A level that takes several electrons at once is the mean of its steps. These levels weren't converged in the cell's size or checked against measurements, and a d or f level can depend strongly on the functional from which G₀W₀ starts.", "host's_gap_eV": 1.77, "levels": {"(−1/−2)": {"r²SCAN+rVV10's_level_as_percent_of_HSE06's_gap": 77, "G₀W₀'s_level_above_its_valence_band_eV": 1.46, "as_percent_of_its_gap": 83, "steps": [{"from_charge": -2, "to_charge": -1, "G₀W₀'s_level_with_the_atoms_held_eV": 0.99, "r²SCAN+rVV10's_relaxation_energy_eV": 0.52, "change_in_a_larger_supercell_eV": -0.04}]}}}}, "HSE06": {"method": {"name": "HSE06 supercell at one k-point, with the atoms relaxed from where r²SCAN+rVV10 left them after a search in PBEsol, and also from where the other hybrid did, and corrected for its size, with r²SCAN+rVV10's changes of energy in a larger supercell of 144 atoms at four k-points", "program": "Our DFT code, after the semilocal runs in VASP 6.6.1, with our own scripts for the search, the relaxations and the size correction", "known_error": "As it's run here, against 45 measured levels of 3d metals on a site (19 in Si or Ge), this method was 0.18 eV off on average, or 16% of the gap (101% at worst), where guessing mid-gap is 24% off. Any that it didn't find in the gap (7) count as at its edge. That missed our pass mark, since it often mistook the change from one guest to another. As it's run here, 30 levels of 3d metals were 0.18 eV from measured ones on average, or 21% of their mean depth. Any that it didn't find in the gap (5) count as at its edge. The tests of the method as it's run here weren't blind: the calculation, and our rules for which values count, were refined after results on those cases had been seen, though nothing was fitted to them."}, "values": {"host_band_gap_eV": 1.64, "stable_charges": [0, -1], "transition_levels": [{"charges": "0/-1", "above_valence_band_eV": 0.6, "below_conduction_band_eV": 1.04}], "capture_of_a_carrier": {"check_of_the_relaxation_energy": {"method": "r²SCAN+rVV10 in VASP, on its own structures, corrected for each cell's size", "in_the_first_supercell_at_one_k_point_eV": 0.27, "in_144_atoms_with_four_k_points_eV": 0.25}, "charge_before": 0, "captures": "electron", "zero_phonon_line_eV": 1.04, "relaxation_energy_eV": 0.29, "mean_phonon_energy_meV": 24, "huang_rhys_factor": 11.7, "classical_barrier_to_nonradiative_capture_eV": 0.49, "emission_peak_if_radiative_eV": 0.75, "emission_width_at_300_K_eV": 0.3}}}, "DD-RSH-CAM": {"method": {"name": "DD-RSH-CAM supercell at one k-point, with the atoms relaxed from where r²SCAN+rVV10 left them after a search in PBEsol, and also from where the other hybrid did, and corrected for its size, with r²SCAN+rVV10's changes of energy in a larger supercell of 144 atoms at four k-points", "program": "Our DFT code, after the semilocal runs in VASP 6.6.1, with our own scripts for the search, the relaxations and the size correction", "known_error": "As it's run here, against 42 measured levels of 3d metals on a site (19 in Si or Ge), this method was 0.23 eV off on average, or 19% of the gap (89% at worst), where guessing mid-gap is 24% off. Any that it didn't find in the gap (7) count as at its edge. That missed our pass mark, since it often mistook the change from one guest to another. It gave no value for 3 more. As it's run here, 27 levels of 3d metals were 0.44 eV from measured ones on average, or 51% of their mean depth. We count that as a miss. Any that it didn't find in the gap (7) count as at its edge. It gave no value for 3 more, which may be the harder ones. The tests of the method as it's run here weren't blind: the calculation, and our rules for which values count, were refined after results on those cases had been seen, though nothing was fitted to them."}, "values": {"host_band_gap_eV": 1.57, "stable_charges": [0], "transition_levels": []}}}, "formation_energy_from_the_elements_in_mid_gap": {"about": "The guest comes from its element at 0 K, and any atom that it replaces returns to its own, so no compound limits their chemical potentials. The Fermi level is in the middle of HSE06's gap, and each method has its own lowest charge there. The elements have r²SCAN's structures and magnetic orders in each method, but for weak moments and moves worth under 0.05 eV, and any change that r²SCAN found in a larger supercell is added in each. Unless it's noted otherwise, the r²SCAN and rev-vdW-DF2 values are VASP's, shifted by our DFT code's difference from it on single points in r²SCAN. The HSE06 value comes from the same code and supercells as its levels, with no dispersion forces. The rev-vdW-DF2 value comes from single points in VASP on r²SCAN's structures and spins, at each charge within 0.5 eV of the lowest in r²SCAN. HSE06's and rev-vdW-DF2's formation energies haven't been checked against measurements. HSE06's value rests on elemental Ni, and a hybrid is poorly suited to a magnetic metal.", "r²SCAN+rVV10": {"program": "VASP, shifted towards our DFT code", "charge": -1, "energy_eV": 0.3}, "HSE06": {"program": "our DFT code", "charge": -1, "energy_eV": -0.43, "by_charge_with_fermi_level_at_valence_band_top_eV": {"0": -0.21, "−1": 0.39}}, "rev-vdW-DF2": {"program": "VASP, shifted towards our DFT code", "charge": -1, "energy_eV": 0.77}, "agreement": {"on_the_sign": "they disagree", "spread_eV": 1.2, "spread_as_percent_of_the_mean_size": 240}}, "explaining_quantities": {"about": "These are for the first supercell, and the charges that came out stable, except those whose energy is only an estimate. Each functional relaxes from the last one's structure, and stops once it's predicted to gain under 8 meV more (16 in r²SCAN, after its first step), so distances may be a few hundredths of an Å off its own minimum, or still the last one's. One k-point can split bonds that should be equal, by as much as 6% for a soft centre in a narrow gap, and so a splitting of that size doesn't show a real distortion. A guest's move off its site may be false too. Orbitals are Kohn–Sham ones at the supercell's one k-point, which misses the band edges, and count from that functional's own valence-band top with no correction for the cell's charge, so they aren't transition levels. The nearest atoms needn't all be bonded.", "host_band_edges_on_r²SCAN+rVV10's_structure_with_the_mean_potentials_aligned": {"r²SCAN+rVV10": {"valence_band_top_eV": 0.0, "conduction_band_bottom_eV": 1.24}, "HSE06": {"valence_band_top_eV": -0.19, "conduction_band_bottom_eV": 1.43}}, "host_static_permittivity_in_r²SCAN_principal_values": [16.8, 17.2, 20.9], "r²SCAN+rVV10": {"moments_and_shares": "within VASP's atomic spheres", "nearest_atoms_of_the_replaced_atom_Å": {"S": [2.44, 2.44, 2.45]}, "by_charge": {"0": {"nearest_atoms_Å": {"S": [2.23, 2.23, 2.24]}, "guest_off_its_site_Å": 0.49, "largest_move_of_a_host_atom_Å": 0.05, "the_cell's_moment_μB": 2, "moment_on_the_guest_μB": 1.29, "highest_filled_orbital": {"eV": -0.21, "percent_on_the_guest": 2}, "lowest_empty_orbital": {"eV": 0.33, "percent_on_the_guest": 74}}, "-1": {"nearest_atoms_Å": {"S": [2.17, 2.17, 2.18]}, "guest_off_its_site_Å": 0.95, "largest_move_of_a_host_atom_Å": 0.14, "the_cell's_moment_μB": 1, "moment_on_the_guest_μB": 0.78, "highest_filled_orbital": {"eV": 0.06, "percent_on_the_guest": 65}, "lowest_empty_orbital": {"eV": 1.19, "percent_on_the_guest": 66}}, "-2": {"nearest_atoms_Å": {"S": [2.13, 2.21, 2.22], "Ge": [2.53, 2.58]}, "guest_off_its_site_Å": 1.32, "largest_move_of_a_host_atom_Å": 0.3, "the_cell's_moment_μB": 0, "highest_filled_orbital": {"eV": 0.4, "percent_on_the_guest": 65}, "lowest_empty_orbital": {"eV": 1.37, "percent_on_the_guest": 8}}}}, "HSE06": {"moments_and_shares": "Hirshfeld's and Voronoi's, in our DFT code", "nearest_atoms_of_the_replaced_atom_Å": {"S": [2.43, 2.44, 2.44]}, "by_charge": {"0": {"nearest_atoms_Å": {"S": [2.25, 2.26, 2.26]}, "guest_off_its_site_Å": 0.46, "largest_move_of_a_host_atom_Å": 0.05, "the_cell's_moment_μB": 2, "moment_on_the_guest_μB": 1.56, "highest_filled_orbital": {"eV": -0.22, "percent_on_the_guest": 0}, "lowest_empty_orbital": {"eV": 1.28, "percent_on_the_guest": 65}}, "-1": {"nearest_atoms_Å": {"S": [2.24, 2.25, 2.26]}, "guest_off_its_site_Å": 0.85, "largest_move_of_a_host_atom_Å": 0.19, "the_cell's_moment_μB": 1, "moment_on_the_guest_μB": 0.92, "highest_filled_orbital": {"eV": -0.16, "percent_on_the_guest": 12}, "lowest_empty_orbital": {"eV": 1.77, "percent_on_the_guest": 1}}}}, "DD-RSH-CAM": {"moments_and_shares": "Hirshfeld's and Voronoi's, in our DFT code", "nearest_atoms_of_the_replaced_atom_Å": {"S": [2.44, 2.44, 2.45]}, "by_charge": {"0": {"nearest_atoms_Å": {"S": [2.33, 2.33, 2.33]}, "guest_off_its_site_Å": 0.35, "largest_move_of_a_host_atom_Å": 0.09, "the_cell's_moment_μB": 2, "moment_on_the_guest_μB": 1.84, "highest_filled_orbital": {"eV": -0.22, "percent_on_the_guest": 0}, "lowest_empty_orbital": {"eV": 1.65, "percent_on_the_guest": 5}}}}}, "structure": {"host": {"relaxed_in": "r²SCAN+rVV10", "relaxed_by": "our DFT code", "cell": {"a": 5.773, "b": 5.773, "c": 11.269, "alpha": 101.96, "beta": 101.63, "gamma": 101.46}, "sites": [["Ge", "2i", 0.1141, 0.2519, 0.1172], ["Ge", "2i", 0.2436, 0.6238, 0.6297], ["Ge", "2i", 0.2426, 0.8629, 0.371], ["Ge", "2i", 0.3783, 0.2491, 0.8775], ["Se", "2i", 0.299, 0.2985, 0.3499], ["S", "2i", 0.1939, 0.2135, 0.657], ["S", "2i", 0.2077, 0.6946, 0.1495], ["S", "2i", 0.2966, 0.8087, 0.8512]], "starting_structure": "an ordered model of a disordered alloy, made by putting other elements into a structure from the Materials Project or the Crystallography Open Database and relaxing it with the learned potential PET-OMat"}, "defect_in_r²SCAN+rVV10": {"supercell_vectors_Å": [[2.353, -11.303, 0.0], [-11.546, -0.059, -0.001], [-3.515, 2.827, -10.665]], "the_16_nearest_atoms_from_the_guest_by_charge_Å": {"0": [["S", -0.79, 0.63, -1.99], ["S", -0.12, -2.23, 0.12], ["S", 2.15, 0.62, 0.1], ["Ge", 2.67, 0.28, -2.25], ["Ge", 0.27, -2.68, -2.24], ["S", 1.07, -0.92, 3.26], ["S", -3.6, 0.58, 0.08], ["S", -1.29, 3.41, 0.11], ["Ge", -2.48, -2.65, 0.45], ["Ge", 2.09, 3.02, 0.44], ["Ge", -2.31, -0.48, 2.9], ["Ge", 0.0, 2.31, 2.97], ["Ge", -0.92, 3.02, -2.26], ["Ge", -3.14, 0.26, -2.29], ["Se", 2.79, -2.26, -2.06], ["Ge", 3.29, -2.62, 0.43]], "-1": [["S", 1.92, 0.93, 0.39], ["S", -0.45, -2.09, 0.38], ["S", -1.06, 0.85, -1.7], ["Ge", 2.32, 0.55, -1.95], ["Ge", -0.05, -2.41, -1.95], ["S", 0.76, -0.65, 3.52], ["Se", 2.49, -2.01, -1.82], ["Ge", -2.78, -2.42, 0.69], ["Ge", 1.8, 3.28, 0.69], ["Ge", 2.96, -2.36, 0.66], ["Ge", -1.21, 3.21, -2.01], ["Ge", -3.38, 0.49, -2.03], ["S", -3.89, 0.83, 0.33], ["S", -1.6, 3.64, 0.36], ["Ge", -2.6, -0.25, 3.14], ["Ge", -0.29, 2.56, 3.22]], "-2": [["S", -1.22, 0.95, -1.47], ["S", 1.8, 0.9, 0.93], ["S", -0.44, -1.97, 0.92], ["Ge", 2.0, 0.56, -1.45], ["Ge", -0.15, -2.13, -1.45], ["Se", 2.43, -1.98, -1.43], ["Ge", -2.77, -2.34, 1.14], ["Ge", 2.85, -2.31, 1.04], ["Ge", 1.69, 3.26, 1.14], ["Ge", -1.32, 3.32, -1.64], ["Ge", -3.55, 0.54, -1.63], ["S", 0.66, -0.59, 3.95], ["Se", 1.21, 3.67, -1.37], ["S", -1.67, 3.68, 0.75], ["Se", -3.35, -1.98, -1.36], ["S", -3.96, 0.87, 0.75]]}}}, "notes": {"on all the methods": ["Charges from +2 to −2 were calculated, in a supercell of 64 atoms whose images lie 11.5 Å apart. There, at one mean-value k-point, away from Γ, VASP relaxed 123 defect structures with PBEsol, and then, with r²SCAN+rVV10, the best at each charge that the defect held. A relaxation stops, often at its first step in the second functional, once it is predicted to gain under 4 meV more in the first or 8 meV in the second (16 after its first step), and that gain is counted. One that runs out of steps may have up to 50 meV left. The size correction (after Kumagai and Oba) uses a static permittivity of 17 to 21 by axis. Of the structures in PBEsol, 36 began from random distortions on the reported site, at charges of 0, −1 and −2. Where PBEsol left other forms near the best there, the lowest few were relaxed in r²SCAN+rVV10 too. Last, three in PBEsol began from the best structure of a nearby charge. That stage found no clearly lower state that is counted. Each of three sites of Ge had its own search through the charges. The numbers here are for the site Ge4, on which the defect costs least in r²SCAN+rVV10, to within 0.1 eV, in mid-gap. Of the four sites that Ge has, only three were calculated.", "The levels on the other sites are only for information, and are from r²SCAN+rVV10's energies in the first supercell, counted from HSE06's valence-band top. On Ge1 it costs 0.15 eV more in mid-gap, and has (0/−1) at 0.73 eV; (−1/−2) at 1.31 eV. On Ge3 it costs 0.16 eV more in mid-gap, and has (0/−1) at 0.70 eV; (−1/−2) at 1.18 eV.", "An electron that might trap itself beside it wasn't sought.", "Only the nearest neighbours are listed, so longer bonds may be left out.", "An element's sites are numbered in the order in which the structure lists them.", "Every value leaves out spin–orbit coupling, which in r²SCAN+rVV10 hardly changes the host's gap.", "The host was relaxed with its symmetry kept. On a coarser k-mesh that both codes took, VASP's gap with the supercell's PAW files differs from our DFT code's in HSE06 by +0.005 eV (+0.3%), and in DD-RSH-CAM by +0.045 eV (+2.9%). The conduction-band bottom is set by our DFT code's gap, so depths below it from VASP's cells would change by as much against VASP's own.", "DD-RSH-CAM's share of exact exchange comes from the electronic permittivity in r²SCAN, and wasn't made self-consistent. Fitted to the screening in the random-phase approximation on r²SCAN's bands, its inverse range is 1.26 Å⁻¹.", "The search can still miss a lower structure. In 91 settled defects of a random sample, twelve further random starting structures at each charge that they held lowered the least energy at some Fermi level by over 0.1 eV in 11, in r²SCAN's first supercell. The median of those falls was 0.4 eV (17% of the gap), and the largest 1.9 eV. Counting unstable charges too, 27 of 424 states fell by over 0.1 eV. This record's values include no such further random structures.", "To scale any error here, 0.1 eV is 6.2% of this crystal's gap in HSE06. The tests and other runs of ours that the methods' notes cite mostly used earlier builds of the programs."], "on r²SCAN+rVV10": ["Aligned by the mean electrostatic potential, HSE06's valence-band top lies 0.19 eV below r²SCAN+rVV10's, and its conduction-band bottom 0.19 eV above r²SCAN+rVV10's, whose gap is 1.24 eV with the supercell's settings. Unless it is said below, a deep level stays put while those edges move, so its depth changes by that edge's shift.", "With r²SCAN+rVV10, VASP also relaxed the states that are stable or nearly so in a larger supercell, of 144 atoms whose images lie 15.3 Å apart, and corrected them likewise. That changed their energies by +0.04 eV at 0, +0.04 eV at −1 and −0.01 eV at −2. In that cell they and the perfect crystal were last relaxed with four k-points in place of one, which by itself changed their energies by up to 0.03 eV. The results include those changes, while the structures and the relaxation that follows a capture are the first cell's. Any other charge takes the change of the nearest one that was repeated. Counting from the valence-band top, the first cell alone gave (0/−1) at 0.57 eV; (−1/−2) at 1.29 eV.", "At a charge of 0, with two unpaired electrons and 75% of the atoms' spin on one Ni, it has 3 S at 2.23 Å, where Ge had 3 S at 2.44 Å, and lies 0.5 Å off the site. At a charge of −1, with one unpaired electron and 85% of the atoms' spin on one Ni, it has 3 S at 2.17 Å, where Ge had 3 S at 2.44 Å, and lies 0.9 Å off the site. At a charge of −2, it has 3 S at 2.13 to 2.22 Å and 2 Ge at 2.53 to 2.58 Å, where Ge had 3 S at 2.44 Å, and lies 1.3 Å off the site.", "These energies put the crystal 27 meV per atom above its competing phases of other formulas, which is within the functional's error, so it is taken as level with them, which narrows the chemical potentials' range or fixes them.", "The atoms then move, by 4.1 amu^½ Å in mass-weighted distance, and give 0.27 eV to phonons, so the emission peaks at 0.77 eV. Of that relaxation, 0.06 eV is the correction for the cell's size, mostly for the ions' polarisation beyond it. The motion and its forces are only those within the cell. By the forces that set off that motion, the phonons' mean energy is 23 meV, and so the Huang–Rhys factor is 12. That makes the band 0.19 eV wide at half its height in the cold, and 0.29 eV at 300 K. The two states' parabolas cross 0.54 eV up, which is the classical barrier to capture without light. Any error in HSE06's gap passes into these energies. Stiff modes rule the phonons' mean energy, so the Huang–Rhys factor is a lower bound. This isn't the light of a transition within Ni's own d or f shells, which wasn't calculated. In our tests of an earlier version of this method in GaN, emission peaks were 0.15 to 0.9 eV too low, or 4 to 26% of its gap.", "Where Ni has a partly filled d or f shell, its levels are less sure, since r²SCAN misplaces such a shell.", "With the Fermi level less than 0.07 eV below the conduction-band bottom its energy is below zero, so it would form until it had pushed the Fermi level back.", "The chemical potentials rest on energies at 0 K in r²SCAN+rVV10, by our DFT code, of the elements, the host and any competing phases, each relaxed within its symmetry and searched for lower magnetic states in small cells. Those phases were picked from lists of known and predicted crystals by earlier calculations and learned potentials' estimates, so one may have been missed. Unmeasured cells that seem to be only the host with a little of the guest weren't counted.", "The potentials depend on a compound of which our lists have no measured structure. If it isn't really so stable, the defect would usually cost less."], "on HSE06": ["Our DFT code then relaxed the perfect cell and five of the defect's structures in HSE06, on the same lattice but without dispersion forces. The perfect cell's atoms moved by up to 0.02 Å, which gained 0.02 eV, and the defect's structures were given the same moves beforehand. The valence-band top and the gap of 1.64 eV are HSE06's by our DFT code for the crystal's own cell, whose atoms were relaxed likewise, but on a k-mesh and with its symmetry kept. That widened the gap by 0.02 eV.", "At each structure's end our DFT code searched for a lower electronic state, with the net spin free. The atoms were held in that search, so it can miss a state that is lower only once they have moved. For the states that count it found none more than 0.03 eV lower.", "At a charge of −2 the defect was also relaxed from the structure and spin that it has in DD-RSH-CAM, which gave no clearly lower state that it holds tightly.", "With r²SCAN+rVV10, VASP also relaxed the states that are stable or nearly so in a larger supercell, of 144 atoms whose images lie 15.3 Å apart, and corrected them likewise. That changed their energies by +0.04 eV at 0, +0.04 eV at −1 and −0.01 eV at −2. In that cell they and the perfect crystal were last relaxed with four k-points in place of one, which by itself changed their energies by up to 0.03 eV. HSE06 wasn't run in that cell, and its energies at those charges are given the same changes. Any other charge takes the change of the nearest one that was repeated.", "As the Fermi level rises through the gap, the defect's charge goes from 0 to −1. (0/−1) lies 0.60 eV above the valence-band top and 1.04 eV below the conduction-band bottom. No positive state was found to be stable in the gap.", "Counting from the valence-band top, the study from r²SCAN+rVV10's energies, in HSE06's gap of 1.62 eV on r²SCAN's structure, has (0/−1) at 0.57 eV; (−1/−2) at 1.25 eV.", "At a charge of 0, with two unpaired electrons and 78% of the atoms' spin on one Ni, it has 3 S at 2.26 Å, where Ge had 3 S at 2.43 Å, and lies 0.5 Å off the site. At a charge of −1, with one unpaired electron and 89% of the atoms' spin on one Ni, it has 3 S at 2.25 Å, where Ge had 3 S at 2.43 Å, and lies 0.9 Å off the site.", "At a charge of −2 it can rearrange, but the best such structure that was found misses being stable by 0.27 eV where it comes nearest: it has 3 S at 2.14 to 2.24 Å and 2 Ge at 2.53 to 2.57 Å, where Ge had 3 S at 2.43 Å, and lies 1.3 Å off the site.", "The defect's own relaxation in HSE06 gained 0.02 eV at 0, 0.08 eV at −1 and 0.03 eV at −2.", "At a charge of 0 the defect can capture an electron from the conduction-band bottom, which frees 1.04 eV. The atoms then move, by 3.6 amu^½ Å in mass-weighted distance, and give 0.29 eV to phonons, so the emission peaks at 0.75 eV. Of that relaxation, 0.07 eV is the correction for the cell's size, mostly for the ions' polarisation beyond it. The motion and its forces are only those within the cell. By the forces that set off that motion, the phonons' mean energy is 24 meV, and so the Huang–Rhys factor is 12. That makes the band 0.20 eV wide at half its height in the cold, and 0.30 eV at 300 K. The two states' parabolas cross 0.49 eV up, which is the classical barrier to capture without light. Any error in HSE06's gap passes into these energies. Stiff modes rule the phonons' mean energy, so the Huang–Rhys factor is a lower bound. This isn't the light of a transition within Ni's own d or f shells, which wasn't calculated. This hybrid's light, as it's calculated here, wasn't checked against measurement.", "Where Ni has a partly filled d or f shell, its levels are less sure, since its starting structures and spins come from semilocal functionals, and a hybrid too can misplace such a shell."], "on DD-RSH-CAM": ["Our DFT code then relaxed the perfect cell and five of the defect's structures in DD-RSH-CAM, on the same lattice but without dispersion forces. The perfect cell's atoms moved by up to 0.01 Å, which gained 0.01 eV, and the defect's structures were given the same moves beforehand. The valence-band top and the gap of 1.57 eV are DD-RSH-CAM's by our DFT code for the crystal's own cell, whose atoms were relaxed likewise, but on a k-mesh and with its symmetry kept. That widened the gap by 0.01 eV. DD-RSH-CAM's share of exact exchange falls from 100% at short range to 9% at long range, which is the inverse of the crystal's electronic permittivity, and is half way between at 0.4 Å.", "At each structure's end our DFT code searched for a lower electronic state, with the net spin free. The atoms were held in that search, so it can miss a state that is lower only once they have moved. At a charge of −2 the state that counts is that search's, with two unpaired electrons, and lies 1.36 eV below the state with no net spin from which the search began, which is part of its gain on relaxing.", "At a charge of −2 the defect was also relaxed from the structure and spin that it has in HSE06, which gave no clearly lower state that it holds tightly.", "With r²SCAN+rVV10, VASP also relaxed the states that are stable or nearly so in a larger supercell, of 144 atoms whose images lie 15.3 Å apart, and corrected them likewise. That changed their energies by +0.04 eV at 0, +0.04 eV at −1 and −0.01 eV at −2. In that cell they and the perfect crystal were last relaxed with four k-points in place of one, which by itself changed their energies by up to 0.03 eV. DD-RSH-CAM wasn't run in that cell, and its energies at those charges are given the same changes. Any other charge takes the change of the nearest one that was repeated.", "The defect is neutral at every Fermi level, with no level found in the gap. No positive state was found to be stable in the gap. No negative state was found to be stable in the gap (though the crossing (0/−1) lies only 0.01 eV inside the conduction band).", "Counting from the valence-band top, the study from r²SCAN+rVV10's energies, in HSE06's gap of 1.6 eV, has (0/−1) at 0.57 eV; (−1/−2) at 1.25 eV.", "At a charge of 0, with two unpaired electrons and 92% of the atoms' spin on one Ni, it has 3 S at 2.33 Å, where Ge had 3 S at 2.44 Å, and lies 0.3 Å off the site.", "The defect's own relaxation in DD-RSH-CAM gained 0.13 eV at 0, 0.21 eV at −1 and 1.47 eV at −2.", "Where Ni has a partly filled d or f shell, its levels are less sure, since its starting structures and spins come from semilocal functionals, and a hybrid too can misplace such a shell."]}, "run_times": ["HSE06 single point, with a search for lower states, in our DFT code, 2 runs (64 atoms): 410 to 453 s each on 8 vCPUs (AMD EPYC).", "HSE06 relaxation, with a search for lower states, in our DFT code, 6 runs (64 atoms): 220 to 2,760 s each on 8 vCPUs (AMD EPYC, Intel Xeon).", "HSE06 band edges of the host in our DFT code, 2 runs (16 atoms): 30 to 55 s each on 16 vCPUs (AMD EPYC).", "HSE06 relaxation of the host's own cell in our DFT code (16 atoms): 64 s on 8 vCPUs (Intel Xeon).", "DD-RSH-CAM single point, with a search for lower states, in our DFT code (64 atoms): 375 s on 8 vCPUs (AMD EPYC).", "DD-RSH-CAM relaxation, with a search for lower states, in our DFT code, 7 runs (64 atoms): 507 to 10,306 s each on 8 vCPUs (AMD EPYC, Intel Xeon).", "DD-RSH-CAM band edges of the host in our DFT code, 2 runs (16 atoms): 67 to 84 s each on 16 vCPUs (Intel Xeon).", "DD-RSH-CAM relaxation of the host's own cell in our DFT code (16 atoms): 215 s on 8 vCPUs (Intel Xeon).", "HSE06 single point of a reference in our DFT code, 2 runs (1 to 2 atoms): 18 to 94 s each on 8 vCPUs (AMD EPYC).", "r²SCAN+rVV10 single point, with a search for lower states, in our DFT code, 4 runs (64 atoms): 55 to 299 s each on 8 vCPUs (AMD EPYC, Intel Xeon).", "r²SCAN+rVV10 single point of a reference in our DFT code, 2 runs (1 to 2 atoms): 4 to 5 s each on 8 vCPUs (AMD EPYC).", "G₀W₀ of the host in our DFT code (16 atoms): 33 s on 16 vCPUs (AMD EPYC).", "G₀W₀ of a doped supercell in our DFT code (64 atoms): 108 s on 16 vCPUs (Intel Xeon)."]}